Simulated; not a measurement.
{"title": "SiH₂Cl₂(g) → SiHCl₂* + H*, at the two atoms of one dimer (bare Si and bare Si) on Si(001)-2×1, with one Sb atom just under the site", "sort": "dissociative adsorption", "process": "epitaxy on Si from the vapour, or its doping, pretreatment or contamination", "equation": "SiH₂Cl₂(g) → SiHCl₂* + H*", "surface": "Si(001)-2×1, with one Sb atom just under the site: rows of dimers, eight to a cell. It is clean. The site is the two atoms of one dimer (Si and Si), which are bare. In the equation, * marks a group on the surface.", "molecules": ["dichlorosilane"], "series": [{"series": "dissociative adsorption, as a guest atom changes (reaction: SiH₂Cl₂(g) → SiHCl₂* + H*; crystal: Si; face: (001)-2×1; cover of the other sites: none; at the two atoms of one dimer (bare Si and bare Si))", "what_changes": "a guest atom", "here": "with one Sb atom just under the site"}, {"series": "dissociative adsorption, as the reaction changes (crystal: Si; face: (001)-2×1; cover of the other sites: none; a guest atom: with one Sb atom just under the site; at the two atoms of one dimer (bare Si and bare Si))", "what_changes": "the reaction", "here": "SiH₂Cl₂(g) → SiHCl₂* + H*"}], "method": {"slab": "The slab has 7 atomic layers, and was built at the bulk's r²SCAN+rVV10 lattice constants. Its lowest two layers are held, as is the underside's ending of H. The top's reconstruction and cover were chosen, and weren't tested against others. For this record DFT relaxed all but the 64 held atoms of the slab's 144 (Si₁₁₁SbH₃₂), in a periodic cell of 15.37 by 15.37 Å at 90° (2.36 nm²) that is 27.5 Å high.", "dft": "Plane-wave PAW DFT in our DFT code, with a cutoff of 510 eV (around which the plane waves fade out), the single k-point (0.25, 0.25), Gaussian smearing of 0.02 eV and a dipole correction. Each gas is one molecule in a box, at the same cutoff. Structures were converged on r²SCAN+rVV10's own forces, to 0.03 eV/Å unless a doubt says otherwise, by our optimiser, in which a learned potential only chooses the next point. Each energy is then a single point with a search for lower electronic states, magnetic ones included. The values in HSE06-D3(BJ), rev-vdW-DF2 and RPBE are such single points on r²SCAN+rVV10's structures, and not those methods' own minima or saddles. RPBE has no dispersion term, so can put a state that dispersion binds, as it does a large adsorbed molecule, far too high.", "search": "Paths were searched with the potential PET-MAD (PET-MAD-S 1.6, learned from r²SCAN without spin), with D3(BJ) added. From 2 choices of reacting atoms it relaxed 208 poses with the bonds half made, tried to climb from 29 of them to saddles, and drove the bonds from 20 other starts, and found 15 paths, repeats included. Some of those tries were on this slab with its other bare atoms of group IV capped by H, since the potential can let them catch the fragments. A saddle from there was only a first guess on the bare slab. 4 of the lowest paths were then tried in DFT. The record gives one that runs downhill from the gas if there is one, and otherwise the lowest, preferring those without side reactions. Each saddle has a negative curvature in DFT, and was followed down on both sides. A lower path, or another reaction altogether, may exist. Any barrier between the gas and the path's start wasn't searched for in DFT. For the product, DFT also began from a like step's form, with this step's elements put in and relaxed on a learned potential.", "zero_point_terms": "They are harmonic, from the vibrations of 11 atoms at and around the reacting bonds, with all the others held. Each is for r²SCAN+rVV10's own states, and needn't suit a method whose value is between others.", "warnings": "The optimiser's points go through the program's interface for dynamics, which can warn of a trajectory's energy whenever the search jumps to an unrelated structure. A real change of electronic state at a given structure shows against its single point, and is then listed as a doubt."}, "known_errors": ["This sort of step missed our check against measurements. Against 3 measured activation energies of hydrides' and HCl's sticking on Si(001) and Ge(001), with zero-point terms added and the lowest of our mechanisms for each, r²SCAN+rVV10 was off by 0.33 eV on average (98% of their mean size), and too low in each. On the same structures the error was 0.26 eV (77%) in HSE06-D3(BJ), 0.21 eV (62%) in rev-vdW-DF2, 0.19 eV (57%) in RPBE. An apparent activation energy of sticking is only a rough measure of the saddle's energy from the gas.", "In 94 random steps of this kind, a second search with two to four times the tries found a path more than 0.1 eV lower, or one with no barrier, in 6, where barriers averaged 1.0 eV. Six slower ones hadn't ended, and neither search can find a mechanism that wasn't among its routes.", "On our structures, mostly of non-metals, VASP's single points repeated 133 of r²SCAN+rVV10's barriers to 0.008 eV on average (1% of their mean size), and 159 reaction energies to 0.012 eV (1%). A finer k-mesh moved such values by under 0.01 eV on average (under 1%), and by 0.17 eV at most.", "Energies are electronic ones, extrapolated to no smearing, with no zero-point, thermal or entropy terms and no spin–orbit coupling. They hold for this slab and coverage, and the slab's size wasn't varied for this case."], "doubts": ["Some of these results are doubtful; see the notes after them."], "reacting_bonds": {"site_and_mechanism": "SiHCl₂ goes to a surface Si atom and H to the other", "bonds_to_form": ["Si145–Si11", "H148–Si12"], "bonds_to_break": ["Si145–H148"]}, "outcome": "One saddle was found on the path.", "values": [{"quantity": "barrier", "definition": "The energy of the saddle less that of the path's start.", "eV": {"r²SCAN+rVV10": 0.23, "HSE06-D3(BJ)": 0.26, "rev-vdW-DF2": 0.28, "RPBE": 0.31}, "agreement": "The slab's 3 methods with dispersion span 0.05 eV, or 22% of r²SCAN+rVV10's value.", "zero_point_term_to_add_eV": {"r²SCAN+rVV10": -0.01}}, {"quantity": "saddle's energy from the gas", "definition": "The energy of the saddle less that of the reactants apart. It's negative where the saddle lies below the gas's level.", "eV": {"r²SCAN+rVV10": -0.17, "HSE06-D3(BJ)": -0.31, "rev-vdW-DF2": -0.02, "RPBE": 0.48}, "agreement": "The slab's 3 methods with dispersion agree on the sign, and span 0.29 eV, or 171% of r²SCAN+rVV10's value. RPBE, without dispersion, has the opposite sign to r²SCAN+rVV10.", "zero_point_term_to_add_eV": {"r²SCAN+rVV10": -0.01}}, {"quantity": "reverse barrier", "definition": "The energy of the saddle less that of the path's end.", "eV": {"r²SCAN+rVV10": 2.01, "HSE06-D3(BJ)": 2.02, "rev-vdW-DF2": 1.9, "RPBE": 1.9}, "agreement": "The slab's 3 methods with dispersion span 0.12 eV, or 6% of r²SCAN+rVV10's value.", "zero_point_term_to_add_eV": {"r²SCAN+rVV10": -0.04}}, {"quantity": "largest rise", "definition": "Each method's own largest rise from one state to a later one, between the reactants and the products, among the states that it calculated. In r²SCAN+rVV10 it's from the path's start to the saddle.", "eV": {"r²SCAN+rVV10": 0.23, "HSE06-D3(BJ)": 0.26, "rev-vdW-DF2": 0.28, "RPBE": 0.48}, "agreement": "The slab's 3 methods with dispersion span 0.05 eV, or 22% of r²SCAN+rVV10's value.", "zero_point_term_to_add_eV": {"r²SCAN+rVV10": -0.01}}, {"quantity": "adsorption energy", "definition": "The energy of the path's start less that of the reactants apart. It's negative where the gas binds, before it reacts. Only places near the reacting sites were searched.", "eV": {"r²SCAN+rVV10": -0.4, "HSE06-D3(BJ)": -0.57, "rev-vdW-DF2": -0.3, "RPBE": 0.17}, "agreement": "The slab's 3 methods with dispersion agree on the sign, and span 0.27 eV, or 67% of r²SCAN+rVV10's value. RPBE, without dispersion, has the opposite sign to r²SCAN+rVV10.", "zero_point_term_to_add_eV": {"r²SCAN+rVV10": 0.0}}, {"quantity": "reaction energy", "definition": "The energy of the path's end less that of the reactants apart. It's negative where the step releases energy. The product is the minimum in which this path ends, and may not be the lowest.", "eV": {"r²SCAN+rVV10": -2.19, "HSE06-D3(BJ)": -2.33, "rev-vdW-DF2": -1.91, "RPBE": -1.42}, "agreement": "The slab's 3 methods with dispersion agree on the sign, and span 0.42 eV, or 19% of r²SCAN+rVV10's value. RPBE, without dispersion, has the same sign as r²SCAN+rVV10.", "zero_point_term_to_add_eV": {"r²SCAN+rVV10": 0.02}}, {"quantity": "reaction energy to the lowest product found", "definition": "The same equation's energy, to the lowest product found, which DFT relaxed from a form that this or a like step had reached. This case's series take this value. Its route or site, before it relaxed: SiHCl₂ goes to a surface Si atom and H to the other. In it Si11 is bonded to H148, Si27, Si12 and Sb23; Si12 is bonded to Si145, Si28, Si24 and Si11; Si145 is bonded to H149, Cl147, Cl146 and Si12; H148 is bonded to Si11.", "eV": {"r²SCAN+rVV10": -2.5, "HSE06-D3(BJ)": -2.67, "rev-vdW-DF2": -2.22, "RPBE": -1.61}, "agreement": "The slab's 3 methods with dispersion agree on the sign, and span 0.45 eV, or 18% of r²SCAN+rVV10's value. RPBE, without dispersion, has the same sign as r²SCAN+rVV10."}], "rate_constants": {"about": "log₁₀ of rates in s⁻¹ over one saddle at one site, by harmonic transition-state theory. Each takes its method's energies, and r²SCAN+rVV10's quantum vibrations of the atoms that the zero-point terms cover, with those under 50 cm⁻¹ raised to that. The spread is that of the methods with dispersion. It isn't the whole error, since tunnelling, other paths, anharmonic motion and the other atoms' entropy are left out. None is given where a barrier is too low for the theory, or from a molecule that the method binds by under 3kT. They haven't been checked against measurements, and aren't rates of growth or etching.", "tables": [{"of": "From the gas over the saddle. It's for a free site and an ideal gas at 1 Torr, and holds while adsorbed molecules mostly desorb again. None is given where they would mostly fill the site.", "rates": [{"celsius": 400, "log10_per_second": {"r²SCAN+rVV10": 1.9, "HSE06-D3(BJ)": 2.9, "rev-vdW-DF2": 0.7, "RPBE": -3.0}, "spread_in_decades": 2.2}, {"celsius": 600, "log10_per_second": {"r²SCAN+rVV10": 1.8, "HSE06-D3(BJ)": 2.6, "rev-vdW-DF2": 0.9, "RPBE": -2.0}, "spread_in_decades": 1.7}, {"celsius": 800, "log10_per_second": {"r²SCAN+rVV10": 1.7, "HSE06-D3(BJ)": 2.4, "rev-vdW-DF2": 1.0, "RPBE": -1.3}, "spread_in_decades": 1.4}, {"celsius": 1000, "log10_per_second": {"r²SCAN+rVV10": 1.7, "HSE06-D3(BJ)": 2.3, "rev-vdW-DF2": 1.1, "RPBE": -0.9}, "spread_in_decades": 1.2}]}, {"of": "From the path's start over the saddle. The molecule can desorb instead, so this doesn't rank gases by how readily they react.", "rates": [{"celsius": 400, "log10_per_second": {"r²SCAN+rVV10": 10.4, "HSE06-D3(BJ)": 10.2, "rev-vdW-DF2": 10.0, "RPBE": null}, "spread_in_decades": 0.4}, {"celsius": 600, "log10_per_second": {"r²SCAN+rVV10": 10.8, "HSE06-D3(BJ)": 10.6, "rev-vdW-DF2": 10.5, "RPBE": null}, "spread_in_decades": 0.3}, {"celsius": 800, "log10_per_second": {"r²SCAN+rVV10": 11.0, "HSE06-D3(BJ)": 10.9, "rev-vdW-DF2": 10.8, "RPBE": null}, "spread_in_decades": 0.2}, {"celsius": 1000, "log10_per_second": {"r²SCAN+rVV10": 11.2, "HSE06-D3(BJ)": 11.1, "rev-vdW-DF2": null, "RPBE": null}}]}, {"of": "Backwards from the path's end over the saddle.", "rates": [{"celsius": 400, "log10_per_second": {"r²SCAN+rVV10": -2.1, "HSE06-D3(BJ)": -2.1, "rev-vdW-DF2": -1.2, "RPBE": -1.2}, "spread_in_decades": 0.9}, {"celsius": 600, "log10_per_second": {"r²SCAN+rVV10": 1.4, "HSE06-D3(BJ)": 1.3, "rev-vdW-DF2": 2.0, "RPBE": 2.0}, "spread_in_decades": 0.7}, {"celsius": 800, "log10_per_second": {"r²SCAN+rVV10": 3.5, "HSE06-D3(BJ)": 3.5, "rev-vdW-DF2": 4.1, "RPBE": 4.0}, "spread_in_decades": 0.6}, {"celsius": 1000, "log10_per_second": {"r²SCAN+rVV10": 5.0, "HSE06-D3(BJ)": 5.0, "rev-vdW-DF2": 5.5, "RPBE": 5.4}, "spread_in_decades": 0.5}]}]}, "notes": ["HSE06-D3(BJ)'s values are less sure, since the program warned of the surface before the step, the path's start, the saddle and the path's end (dispersion reference change, gap may close)."], "states": {"about": "All of these are r²SCAN+rVV10's, unless a key names another method. An atom's number is its place in the cell, and a bonded neighbour is any atom within about 1.3 times the sum of the covalent radii, which at a saddle can be a mere contact. Energies count from the surface before the step, with any arriving gas far away. An imaginary wavenumber is from DFT's curvature along a direction that the optimiser's model gave, so its size is a lower limit. Stiff vibrations are the harmonic ones above 1300 cm⁻¹, of the atoms around the reacting bonds alone. Bader's charges are left out where their basins were doubtful, and on a slab with covalent bonds between like atoms, where their signs can mislead. Löwdin's are on another scale, and are too positive by the electrons that their orbitals miss, as their mean shows. Atoms' moments are Hirshfeld's. A slab's gap and edges are those of the whole thin slab at its k-points, surface states and underside included, so they aren't the material's own. Those points omit Γ, so they can overstate even the slab's gap, and serve only to compare states. Where a molecule has no bound empty level, its LUMO is a state of its box. The dipole is the whole cell's, and is positive where its positive end is on top.", "in_order": [{"state": "the surface before the step", "is": "a minimum", "bonded_neighbours_Å": {"Si11": "Si12 2.37, Si27 2.41, Sb23 2.64", "Si12": "Si28 2.31, Si24 2.33, Si11 2.37"}, "loewdin_charges_e": {"Si11": -0.12, "Si12": 0.15, "mean of all atoms": 0.04}, "moments_muB": {"cell": 1.0, "Si12": 0.24, "Si7": 0.13}, "gap_eV": {"r²SCAN+rVV10": 0.2, "HSE06-D3(BJ)": 0.33}, "band_edges_from_the_vacuum_eV": {"r²SCAN+rVV10": {"highest_filled": -4.92, "lowest_empty": -4.73}, "HSE06-D3(BJ)": {"highest_filled": -4.87, "lowest_empty": -4.54}}, "dipole_e_Å": -0.36}, {"state": "the arriving gas", "is": "a molecule of SiH₂Cl₂", "lengths_Å": {"Si145–H148": 1.47}, "stiff_vibrations_per_cm": [2268, 2280], "bonded_neighbours_Å": {"Si145": "H148 1.47, H149 1.47, Cl146 2.04, Cl147 2.04", "H148": "Si145 1.47"}, "loewdin_charges_e": {"Si145": 0.97, "H148": -0.08, "mean of all atoms": 0.07}, "homo_lumo_gap_eV": {"r²SCAN+rVV10": 7.38, "HSE06-D3(BJ)": 8.03}}, {"state": "the path's start", "is": "a minimum", "energy_eV": -0.4, "lengths_Å": {"Si145–Si11": 3.72, "H148–Si12": 1.83, "Si145–H148": 1.54}, "stiff_vibrations_per_cm": [1862, 2305], "bonded_neighbours_Å": {"Si11": "Si27 2.40, Si12 2.41, Sb23 2.63", "Si12": "H148 1.83, Si28 2.34, Si24 2.36, Si11 2.41", "Si145": "H149 1.47, H148 1.54, Cl146 2.02, Cl147 2.02", "H148": "Si145 1.54, Si12 1.83"}, "loewdin_charges_e": {"Si11": -0.19, "Si12": 0.22, "Si145": 1.0, "H148": -0.11, "mean of all atoms": 0.04}, "moments_muB": {"cell": 1.0, "Si7": 0.57}, "gap_eV": {"r²SCAN+rVV10": 0.4, "HSE06-D3(BJ)": 0.73}, "dipole_e_Å": -0.15}, {"state": "the saddle", "is": "a saddle", "energy_eV": -0.17, "lengths_Å": {"Si145–Si11": 2.74, "H148–Si12": 1.64, "Si145–H148": 1.66}, "angles_deg": {"H148–Si145–Si11": 81, "Si145–H148–Si12": 119}, "imaginary_wavenumber_per_cm": 84, "stiff_vibrations_per_cm": [1635, 2246], "bonded_neighbours_Å": {"Si11": "Si27 2.37, Si12 2.39, Si145 2.74, Sb23 2.60", "Si12": "H148 1.64, Si28 2.34, Si24 2.37, Si11 2.39, Si145 2.83", "Si145": "H149 1.47, H148 1.66, Cl146 2.04, Cl147 2.08, Si11 2.74, Si12 2.83", "H148": "Si12 1.64, Si145 1.66"}, "loewdin_charges_e": {"Si11": -0.18, "Si12": 0.22, "Si145": 0.93, "H148": -0.06, "mean of all atoms": 0.04}, "moments_muB": {"cell": 1.0, "Si7": 0.57}, "gap_eV": {"r²SCAN+rVV10": 0.42, "HSE06-D3(BJ)": 0.76}, "dipole_e_Å": -0.45}, {"state": "the path's end", "is": "a minimum", "energy_eV": -2.19, "lengths_Å": {"Si145–Si11": 2.32, "H148–Si12": 1.49, "Si145–H148": 3.94}, "stiff_vibrations_per_cm": [2163, 2214], "bonded_neighbours_Å": {"Si11": "Si145 2.32, Si27 2.34, Si12 2.40, Sb23 2.58", "Si12": "H148 1.49, Si28 2.36, Si24 2.37, Si11 2.40", "Si145": "H149 1.48, Cl146 2.05, Cl147 2.05, Si11 2.32", "H148": "Si12 1.49"}, "loewdin_charges_e": {"Si11": -0.01, "Si12": 0.16, "Si145": 0.81, "H148": -0.03, "mean of all atoms": 0.04}, "moments_muB": {"cell": 1.0, "Si7": 0.57}, "gap_eV": {"r²SCAN+rVV10": 0.43, "HSE06-D3(BJ)": 0.77}, "dipole_e_Å": -0.46}]}, "structures": {"about": "Positions in Å of the reacting groups and the atoms that hold them, with the vacuum along +z. The slab is periodic in its plane, so two bonded atoms may be printed a cell apart. The minima and saddles are r²SCAN+rVV10's.", "the path's start": "Si11 8.38 7.86 15.44; Si12 10.64 7.72 14.64; Sb23 7.77 5.80 13.93; Si24 11.42 5.65 13.81; Si27 7.83 9.52 13.80; Si28 11.43 9.73 13.76; Si145 11.35 8.13 17.68; Cl146 10.70 6.47 18.62; Cl147 13.19 8.71 18.29; H148 11.57 7.71 16.21; H149 10.38 9.23 17.76", "the saddle": "Si11 8.40 7.86 15.29; Si12 10.71 7.71 14.68; Sb23 7.77 5.75 13.92; Si24 11.42 5.62 13.82; Si27 7.82 9.58 13.77; Si28 11.43 9.75 13.77; Si145 10.10 7.93 17.44; Cl146 9.33 6.16 18.09; Cl147 11.78 8.17 18.64; H148 11.22 7.73 16.24; H149 9.42 9.21 17.70", "the path's end": "Si11 8.54 7.86 15.06; Si12 10.94 7.71 14.98; Sb23 7.76 5.70 13.88; Si24 11.42 5.68 13.84; Si27 7.81 9.63 13.72; Si28 11.43 9.69 13.80; Si145 7.57 7.90 17.18; Cl146 8.36 6.40 18.32; Cl147 7.96 9.73 18.01; H148 11.42 7.71 16.39; H149 6.10 7.73 17.16"}, "notes_on_the_results": {"doubts": ["The program warned of the lowest product in HSE06-D3(BJ) (dispersion reference change)."]}, "run_times": ["relaxations with the learned potential PET-MAD and D3(BJ) (144 atoms): 49 s on 8 vCPUs (Intel Xeon).", "r²SCAN+rVV10 relaxation in our DFT code, with the learned potential PET-MAD choosing the steps, 13 runs (144 to 149 atoms): 279 to 2,186 s each on 16 vCPUs (AMD EPYC, AMD EPYC 9755, Intel Xeon).", "r²SCAN+rVV10 single point in our DFT code, with a search for lower electronic states, 16 runs (144 to 149 atoms): 194 to 514 s each on 16 vCPUs (AMD EPYC, AMD EPYC 9755, Intel Xeon 6975P-C).", "search for the step's paths with the learned potential PET-MAD and D3(BJ), 2 runs (149 to 163 atoms): 2,222 to 5,382 s each on 16 vCPUs (AMD EPYC, Intel Xeon).", "r²SCAN+rVV10 relaxation of a molecule in our DFT code, with the learned potential PET-MAD choosing the steps (5 atoms): 17 s on 8 vCPUs (AMD EPYC).", "r²SCAN+rVV10 single point of a molecule in our DFT code, with a search for lower electronic states (5 atoms): 21 s on 8 vCPUs (AMD EPYC).", "r²SCAN+rVV10 search for saddles and their ends in our DFT code, with the learned potential PET-MAD choosing the steps (149 atoms): 5,832 s on 16 vCPUs (AMD EPYC).", "search for the lowest product with the learned potential PET-MAD and D3(BJ) (149 atoms): 274 s on 16 vCPUs (Intel Xeon).", "rev-vdW-DF2 single point in our DFT code, with a search for lower electronic states, 2 runs (144 to 149 atoms): 170 to 252 s each on 16 vCPUs (AMD EPYC, AMD EPYC 9755).", "RPBE single point in our DFT code, with a search for lower electronic states, 2 runs (144 to 149 atoms): 189 to 255 s each on 16 vCPUs (AMD EPYC 9755, Intel Xeon).", "HSE06-D3(BJ) single point in our DFT code, with a search for lower electronic states (149 atoms): 22 s on one H100.", "rev-vdW-DF2 single point of a molecule in our DFT code, with a search for lower electronic states (5 atoms): 11 s on 8 vCPUs (AMD EPYC).", "RPBE single point of a molecule in our DFT code, with a search for lower electronic states (5 atoms): 7 s on 8 vCPUs (AMD EPYC).", "HSE06-D3(BJ) single point of a molecule in our DFT code, with a search for lower electronic states (5 atoms): 16 s on 8 vCPUs (AMD EPYC).", "HSE06-D3(BJ) single point in our DFT code, with a search for lower electronic states (144 atoms): 27 s on one H200.", "rev-vdW-DF2 single points on 3 structures in our DFT code, with a search for lower electronic states (149 atoms): 619 s on 16 vCPUs (AMD EPYC).", "RPBE single points on 3 structures in our DFT code, with a search for lower electronic states (149 atoms): 359 s on 16 vCPUs (AMD EPYC).", "HSE06-D3(BJ) single points on 3 structures in our DFT code, with a search for lower electronic states (149 atoms): 62 s on one H200.", "r²SCAN+rVV10 force constants by finite differences in our DFT code, 4 runs (144 to 149 atoms): 1,352 to 2,446 s each on 16 vCPUs (AMD EPYC).", "r²SCAN+rVV10 force constants by finite differences in our DFT code (5 atoms): 58 s on 8 vCPUs (AMD EPYC)."]}